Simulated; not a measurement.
{"formula": "Y2Pd12As7", "space_group": "P-3", "property": "plasma frequency and Fermi velocity", "method": {"name": "r²SCAN", "program": "The DFT code and BoltzTraP2 26.3.1", "known_error": "In our tests on 28 metals, its plasma frequencies missed the measured ones by 13% in the median and were mostly too high, most of all in the magnets Fe and FeSn, at 1.7 and 2.6 times the measured."}, "notes": ["BoltzTraP2 interpolated the bands from 2146 irreducible k-points. The sums over the Fermi surface are at 300 K, without spin–orbit coupling. The plasma frequency is Drude's, unscreened. All electrons are taken to have one mean free path λ, which isn't calculated. Correlations that make electrons heavier are left out."], "values": {"plasma_frequency_eV": 2.5, "rms_fermi_velocity_1e5_m_per_s": 2.81, "resistivity_times_mean_free_path_1e-16_ohm_m2": 24.3, "lowest_plasma_frequency_eV": 2.06, "highest_plasma_frequency_eV": 3.2, "resistivity_times_mean_free_path_along_best_axis_1e-16_ohm_m2": 16.3, "resistivity_times_mean_free_path_along_worst_axis_1e-16_ohm_m2": 32.2}, "structure": {"cell": {"a": 10.047, "c": 4.051}, "sites": [["Y", "2d", "1/3", "2/3", 0.2524], ["Pd", "6g", 0.0621, 0.4396, 0.7508], ["Pd", "6g", 0.1107, 0.2527, 0.271], ["As", "1a", 0, 0, 0], ["As", "6g", 0.1192, 0.7066, 0.7554]], "relaxed_in": "r²SCAN", "starting_structure": "a calculated one from the Alexandria database"}, "ground_state": {"method": "r²SCAN", "program": "dft", "energy_above_hull_meV_per_atom": 10, "magnetic_order": "none"}, "notes_on_the_results": {"notes": ["The plasma frequency is 2.06 eV in the ab plane and 3.20 along c, with a root mean square of 2.50. On their own k-mesh, these sums have 0.51 states per eV and atom at the Fermi level.", "The resistivity times λ is 32.2 × 10⁻¹⁶ Ω m² in the ab plane and 16.3 along c, with a harmonic mean of 24.3."]}, "run_times": {"this_property": ["r²SCAN single point with band energies, 13 runs (21 atoms, 144 k-points): from 21 s (bands at 55 k-points) to 3.0 min (bands at 320 k-points) on 16 vCPUs, summing to 17 min.", "BoltzTraP2, band interpolation and Boltzmann transport, 5 runs (21 atoms, 9 bands): from 3 s (55 irreducible k-points) to 28 s (2,146 irreducible k-points) on 4 vCPUs (AMD EPYC), summing to 45 s.", "Together these used 4.7 vCPU-hours."]}}